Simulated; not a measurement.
{"formula": "YCuO2", "space_group": "P6_3/mmc", "property": "point defect", "of": {"defect": "Y on Cu's site"}, "method": {"name": "r²SCAN supercell at one k-point, searched from several starting structures in PBEsol, corrected for its size, and set against HSE06's band edges", "program": "VASP 6.6.1, with our DFT code for the band edges and the permittivity, and pydefect 0.10.1 for the correction", "known_error": "This sort of defect wasn't checked systematically, but donors' levels deeper than 0.1 eV were 0.4 eV from measured ones on average, and anion vacancies' 0.6 eV; formation energies were 0.5 eV off for Schottky and Frenkel pairs, nearly all in halides, and a like calculation of neutral oxygen vacancies was 0.8 eV off."}, "notes": ["Charges from +2 to −4 were calculated, in a supercell of 72 atoms whose images lie 10.6 Å apart. There, at one mean-value k-point, away from Γ, VASP relaxed 21 defect structures with PBEsol, and then, with r²SCAN, the best at each charge that the defect held. A relaxation stops, often at its first step in the second functional, once it is predicted to gain under 4 meV more in the first or 8 meV in the second, and that gain is counted. One that runs out of steps may have up to 50 meV left. The size correction (after Kumagai and Oba) uses a static permittivity of 7.7 to 11.6 by axis.", "This Y has its usual valence at a charge of +2, so at −2 and −3 the last electrons may be trapped on the host's atoms beside it. Only the nearest neighbours are listed, so longer bonds may be left out.", "The remaining notes are on the crystal's structure and ground state.", "r²SCAN binds monovalent Cu in oxides too weakly against divalent Cu and the metal, by about 0.1 eV for each Cu atom in our test against measurement. So it makes Cu₂O unstable against CuO and Cu, though the real one is stable.", "r²SCAN puts Cu's and Ag's filled d levels too high, so such a compound's gap is typically 0.8 to 1.5 eV too narrow, and can close."], "caution": "Some of these results are doubtful; see the notes after them.", "values": {"stable_charges": null, "transition_levels": null, "formation_energy_with_fermi_level_at_valence_band_top_eV": null, "formation_energy_with_fermi_level_in_mid_gap_eV": null}, "structure": {"cell": {"a": 3.533, "c": 11.329}, "sites": [["Y", "2a", 0, 0, 0], ["Cu", "2c", "1/3", "2/3", 0.25], ["O", "4f", "1/3", "2/3", 0.0904]], "relaxed_in": "r²SCAN", "starting_structure": "a calculated one from the Materials Project"}, "ground_state": {"method": "r²SCAN", "program": "our DFT code", "energy_above_hull_meV_per_atom": 20, "magnetic_order": "none"}, "notes_on_the_results": {"notes": ["The band edges are HSE06's, by our DFT code, 3.9 eV apart. Aligned by the mean electrostatic potential, HSE06's valence-band top lies 0.72 eV below r²SCAN's, and its conduction-band bottom 0.22 eV above r²SCAN's, whose gap is 3.00 eV with the supercell's settings. Unless it is said below, a deep level stays put while those edges move, so its depth changes by that edge's shift.", "The defect's levels aren't settled, since at a charge of −4 the whole cell rearranged. Started from the same rearrangement, the perfect supercell gains nothing that matters in PBEsol, so the rearrangement is the defect's own, and reaches too far for this cell.", "The study goes on without counting those runs of the defect, so none of the numbers below is settled. As the Fermi level rises through the gap, the defect's charge goes from +2 to +1, then 0, then −2, then −3. (+2/+1) lies 2.09 eV above the valence-band top and 1.86 eV below the conduction-band bottom. (+1/0) lies 2.33 eV above the valence-band top and 1.62 eV below the conduction-band bottom. (0/−2) lies 3.05 eV above the valence-band top and 0.90 eV below the conduction-band bottom. It takes more than one electron at once, but there the charge −1 lies 0.00 eV higher, so near that a negative U isn't shown. (−2/−3) lies 3.75 eV above the valence-band top and 0.19 eV below the conduction-band bottom.", "At a charge of +2, it has 4 O at 2.15 to 2.53 Å, where Cu had 2 O at 1.81 Å, and lies 1.5 Å off the site, and one Cu atom has moved 0.7 Å away from the defect's site. At a charge of +1, with one unpaired electron and 57% of the atoms' spin on three Cu, it has 4 O at 2.20 to 2.35 Å, where Cu had 2 O at 1.81 Å, and lies 1.5 Å off the site, and one Cu atom has moved 0.9 Å away from the defect's site. At a charge of 0, it has 4 O at 2.20 to 2.31 Å, where Cu had 2 O at 1.81 Å, and lies 1.5 Å off the site, and one Cu atom has moved 0.8 Å away from the defect's site. At a charge of −2, it has 4 O at 2.18 to 2.42 Å, where Cu had 2 O at 1.81 Å, and lies 1.3 Å off the site, and 4 Cu atoms have moved 0.6 to 0.7 Å off their sites. At a charge of −3, with one unpaired electron and 52% of the atoms' spin on three Cu, it has 4 O at 2.17 to 2.42 Å, where Cu had 2 O at 1.81 Å, and lies 1.3 Å off the site, and 4 Cu atoms have moved 0.6 to 0.7 Å off their sites.", "Formation energy, not settled: 4.85 eV with the Fermi level in mid-gap (0.91 eV at the valence-band top and 3.33 eV at the conduction-band bottom), under the conditions of growth that favour the defect most, with chemical potentials, counted from the elements at 0 K, of −7.37 eV for Y and 0.00 eV for Cu, in equilibrium with elemental Cu and solid Y₂O₃ from the Materials Project. These energies put the crystal 20 meV per atom above its competing phases of other formulas, which is within the functional's error, so it is taken as level with them, which narrows the chemical potentials' range or fixes them.", "At a charge of +1 the defect can capture a hole from the valence-band top, which frees 2.09 eV. Its luminescence isn't settled, since its levels aren't, so these numbers are only for information. The atoms then move, by 4.0 amu^½ Å in mass-weighted distance, and give 0.67 eV to phonons, so the emission peaks at 1.41 eV. Of that relaxation, 0.13 eV is the correction for the cell's size, mostly for the ions' polarisation beyond it. The motion and its forces are only those within the cell. By the forces that set off that motion, the phonons' mean energy is 50 meV, and so the Huang–Rhys factor is 13. That makes the band 0.43 eV wide at half its height in the cold, and 0.50 eV at 300 K. The two states' parabolas cross 0.74 eV up, which is the classical barrier to capture without light. Any error in HSE06's gap passes into these energies.", "At a charge of −4 at least one starting structure didn't settle, or rearranged the whole cell, and is left out. That near the conduction-band bottom, and at so high a charge, (−2/−3) may not lie in the gap at all, given the error of the correction for the cell's size.", "These further numbers aren't settled. Another state at a charge of −4 isn't counted, since the whole cell rearranged. If it is counted, then by r²SCAN's own states, at +2, +1, 0, −1, −2, −3 and −4, (−2/−4) lies 0.60 eV below the conduction-band bottom."]}, "run_times": {"this_property": ["Our DFT code, r²SCAN single point (8 atoms, 98 k-points): 5 s on 4 vCPUs (Intel Xeon 6975P-C).", "Our DFT code, HSE06 single point with band energies (8 atoms, 98 k-points, bands at 2 k-points): 18 s on 16 vCPUs (AMD EPYC).", "Our DFT code, r²SCAN single point with band energies (8 atoms, 192 k-points, bands at 4 k-points): 6 s on 4 vCPUs (AMD EPYC).", "Our DFT code, r²SCAN DFPT Γ-point phonons, permittivity and Born charges with their ground state (8 atoms, 98 k-points, further k-points of its own for the field's response): 65 s on 4 vCPUs (Intel Xeon Platinum 8259CL).", "pydefect, finite-size charge corrections, 27 runs: 1 to 3 s each on 4 vCPUs (AMD EPYC), summing to 73 s.", "Its runs, timed or not, include those on the perfect crystal, and any on an element, but not those behind its hull of competing phases."]}}